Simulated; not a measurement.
{"material": "amorphous SiO₂/largely crystalline HfO₂ with an oxide layer of 75% Nd and 25% In", "family": "dipole layers between amorphous silica and largely crystalline hafnia", "design": {"dopant": "In", "codopant": "Nd", "share": 75}, "added_cations_1e14_per_cm2": {"In": 1.81, "Nd": 5.44}, "method": "Learned potentials made this structure. NEP89 quenched the two films, and PET-MAD relaxed them, and then, with every mass set to 25 u, melted the middle of the stack at 5000 K, held it at 3200 K for 4.5 ps, cooled it to 1400 K in 9 ps and then to 100 K, and relaxed it. r²SCAN in our DFT code at 500 eV (PAW, Γ point, dipole correction) then relaxed it for up to 12 steps, towards 0.12 eV/Å. Atoms tagged 0 stayed where the potentials put them, and those tagged 2 moved as one body. The undoped stacks' and crystalline oxides' values were calculated beforehand in our DFT code, with the same PAW files. A threshold shift is the vacuum step of a blank, which is the same stack with a layer of HfO₂, less this stack's. The learned potential is poor for open 4f shells, so it melted La in place of Nd, and only the DFT relaxation tells the two apart. There Nd is trivalent, with its 4f electrons held in the core, so their levels are left out of the gap.", "check_against_measurements": "This method missed its check: for six elements, differences between mean shifts were 0.32 V off, where 0.25 was allowed and predicting no change gives 0.44. That supports a large change's direction, and not its size. The other quantities are unchecked. No measured shift was compared for In. No measured shift was compared for Nd.", "limits": "There is no silicon channel, gate metal or fixed charge, and the layer was put at the interface by hand. The potentials have no explicit long-range electrostatics. PET-MAD's energies favour large dipoles more than r²SCAN's do, so it probably exaggerates differences between layers. The slab's free faces can set its gap. The melt's height is fixed by an assumed volume for each oxide, which the added thickness mostly repeats.", "note": "This is one small glass. Its step scatters from glass to glass by 0.6 to 1.2 V, depending on the layer, so only the mean of many is a prediction. A state's shares are as our DFT code divides it among the atoms, and another division would give other shares.", "caution": "Some of these results are doubtful; see the notes after them.", "zero_of_the_shifts": "The blank only adds HfO₂ to HfO₂, which should shift nothing, yet its vacuum step lies 0.26 ± 0.05 V from that of the stack with no layer, for an unknown cause. So the zero of these shifts is unsure by about that much, and those from the blank were mostly more negative than the measured ones.", "threshold_shift_of_all_cells_V": {"mean": -0.506, "standard_error": 0.07, "cells": 128, "mean_from_the_stack_with_no_layer": -0.242}, "r2SCAN": {"vacuum_step_hafnia_less_silica_eV": -1.512, "slab_gap_eV": 3.673, "highest_filled_state_shares": {"O": 0.95, "Si": 0.03, "Hf": 0.0, "In": 0.0, "Nd": 0.01}, "lowest_empty_state_shares": {"O": 0.52, "Si": 0.01, "Hf": 0.16, "In": 0.27, "Nd": 0.04}, "threshold_shift_V": 0.143, "largest_force_left_eV_per_angstrom": 0.108, "dopants": {"In": {"effective_coordination_number": 5.14, "oxygen_bond_angstrom": 2.167, "share_of_its_oxygens_on_Si": 0.0, "share_of_its_oxygens_on_Hf": 0.8}, "Nd": {"effective_coordination_number": 5.44, "oxygen_bond_angstrom": 2.41, "share_of_its_oxygens_on_Si": 0.56, "share_of_its_oxygens_on_Hf": 0.48}}, "Si_O_Si_bridges": 40, "oxygens_on_one_Si": 16, "O_O_bonds": 0}, "structure_from_the_learned_potentials": {"cell_angstrom": [10.5, 10.5, 29.0], "elements": "O O Si O O O O Si Si O O Si O O O Si O O Si Si Si O O Si O O O Si O O Si Si O O O O O Si Si O O O Si Si O O Si O O Si O O O O O O O O O Si O Si Si O O O O Si Si O O Si Hf O O O Hf Hf O O O Hf O Hf O Hf Hf O O Hf Hf O O O O Hf O O O O Hf Hf O Hf Hf O O O O O O O O O Hf Hf Hf Hf O O O O O Hf O O Hf O O O O Hf O O O Hf Hf O O O Hf O O O O O O In O Nd O Nd Nd O In O Nd O O O Nd Nd O O", "tags": "10001011101011000110110111110011001110110101000100010101111001010000100011221212111121222222212221121212211211221112122212211111111212221122122111111111111111111111", "positions_angstrom": [[9.844, 2.663, 10.524], [0.514, 7.755, 7.834], [7.578, 5.099, 5.872], [5.448, 2.96, 7.226], [10.11, 3.005, 13.166], [6.96, 9.418, 5.655], [7.932, 7.294, 11.246], [9.265, 3.418, 11.846], [2.7, 0.424, 9.404], [1.35, 4.02, 5.288], [10.465, 7.357, 11.984], [0.034, 3.964, 6.272], [1.134, 0.824, 9.98], [1.31, 0.31, 15.08], [3.249, 5.728, 5.518], [6.077, 6.374, 8.126], [7.47, 6.648, 5.298], [9.833, 6.425, 9.537], [9.94, 1.144, 9.962], [3.808, 7.034, 6.282], [5.044, 9.745, 11.24], [3.834, 0.934, 14.478], [5.039, 7.69, 5.454], [0.58, 5.471, 15.154], [2.2, 3.549, 11.155], [8.495, 0.491, 10.496], [6.345, 2.073, 10.056], [6.338, 6.914, 11.238], [6.71, 7.757, 7.559], [0.316, 5.029, 7.464], [7.013, 0.678, 9.62], [10.38, 7.809, 13.546], [4.504, 6.445, 7.656], [2.979, 3.756, 7.359], [4.202, 3.98, 13.835], [3.592, 10.285, 10.641], [9.324, 5.024, 11.626], [4.164, 3.02, 8.183], [9.372, 6.537, 11.076], [6.77, 8.705, 16.483], [4.05, 3.232, 5.035], [1.877, 5.724, 9.314], [5.555, 2.891, 5.62], [5.213, 0.114, 14.178], [9.461, 0.794, 8.466], [3.743, 1.508, 8.592], [9.966, 0.881, 6.937], [5.209, 8.123, 11.597], [0.534, 10.145, 6.624], [2.902, 4.169, 5.768], [2.411, 9.718, 8.364], [6.114, 6.274, 9.736], [6.595, 4.036, 5.108], [6.216, 9.881, 10.184], [0.008, 2.388, 6.66], [6.528, 0.79, 14.9], [6.049, 5.8, 12.363], [5.35, 0.17, 12.534], [1.407, 8.232, 14.126], [0.559, 6.25, 8.475], [9.084, 4.483, 5.707], [1.432, 9.253, 15.436], [1.488, 8.949, 7.278], [4.148, 4.003, 9.501], [8.576, 0.774, 6.127], [6.12, 1.372, 5.445], [6.996, 5.216, 7.408], [7.029, 0.372, 6.381], [2.809, 4.771, 10.277], [2.605, 8.134, 6.392], [6.599, 0.377, 8.006], [6.583, 7.89, 5.935], [2.978, 0.994, 16.353], [2.849, 9.009, 20.239], [6.512, 5.501, 23.956], [1.593, 0.253, 22.15], [4.204, 3.645, 19.83], [2.704, 9.0, 22.432], [0.404, 8.939, 16.672], [9.369, 3.751, 21.952], [3.566, 4.366, 17.985], [1.944, 5.561, 18.286], [8.193, 7.258, 18.335], [9.384, 3.632, 19.824], [4.069, 2.003, 23.921], [1.686, 8.865, 18.438], [0.117, 0.249, 23.538], [4.123, 0.254, 21.956], [9.318, 2.002, 23.912], [2.706, 2.002, 22.441], [7.954, 5.5, 22.429], [9.316, 5.505, 23.908], [6.513, 8.996, 23.957], [2.988, 2.026, 20.348], [1.26, 2.001, 23.965], [5.368, 0.247, 23.542], [4.12, 3.75, 21.957], [10.048, 4.327, 15.737], [1.442, 5.988, 16.411], [6.839, 3.748, 22.15], [4.4, 7.12, 19.833], [5.367, 7.248, 23.535], [0.717, 6.997, 19.045], [5.367, 3.749, 23.542], [7.955, 2.0, 22.434], [8.62, 5.498, 20.274], [2.92, 5.502, 20.263], [1.59, 3.751, 22.151], [8.244, 3.714, 18.223], [5.357, 2.017, 19.471], [9.367, 7.249, 21.945], [6.84, 0.249, 22.147], [0.449, 4.216, 18.591], [3.141, 7.374, 18.197], [4.778, 8.173, 16.408], [0.115, 3.75, 23.54], [6.8, 8.892, 18.586], [2.704, 5.502, 22.435], [1.259, 5.503, 23.959], [9.371, 0.254, 21.95], [6.503, 4.302, 16.406], [4.118, 7.248, 21.951], [6.512, 1.997, 23.961], [4.092, 0.245, 19.722], [8.226, 2.015, 20.374], [0.078, 9.324, 19.569], [9.256, 0.315, 19.779], [5.55, 5.274, 19.799], [5.621, 7.2, 18.13], [10.011, 6.514, 14.48], [5.148, 10.179, 17.922], [0.115, 7.25, 23.532], [8.138, 9.003, 20.303], [1.586, 7.251, 22.14], [4.07, 8.998, 23.907], [7.954, 8.999, 22.427], [10.458, 2.793, 17.064], [10.272, 1.783, 18.837], [6.838, 7.25, 22.14], [1.261, 8.997, 23.957], [9.464, 7.39, 19.844], [9.319, 9.001, 23.902], [4.068, 5.503, 23.912], [2.559, 0.252, 18.277], [8.056, 0.0, 18.169], [9.387, 9.005, 13.824], [1.722, 2.565, 16.24], [7.0, 5.468, 18.199], [4.468, 2.257, 16.674], [8.092, 3.486, 14.674], [4.97, 9.035, 14.554], [5.521, 3.565, 11.603], [8.521, 9.931, 15.653], [2.886, 9.166, 16.243], [4.439, 4.259, 15.952], [1.653, 5.014, 14.031], [3.726, 6.455, 13.37], [8.948, 1.866, 16.086], [4.447, 6.401, 15.612], [7.719, 3.175, 12.337], [6.571, 1.858, 17.504], [1.995, 2.812, 13.349], [3.6, 5.708, 11.298], [5.399, 8.92, 20.086]]}, "structure_after_r2SCAN": {"cell_angstrom": [10.5, 10.5, 29.0], "elements": "O O Si O O O O Si Si O O Si O O O Si O O Si Si Si O O Si O O O Si O O Si Si O O O O O Si Si O O O Si Si O O Si O O Si O O O O O O O O O Si O Si Si O O O O Si Si O O Si Hf O O O Hf Hf O O O Hf O Hf O Hf Hf O O Hf Hf O O O O Hf O O O O Hf Hf O Hf Hf O O O O O O O O O Hf Hf Hf Hf O O O O O Hf O O Hf O O O O Hf O O O Hf Hf O O O Hf O O O O O O In O Nd O Nd Nd O In O Nd O O O Nd Nd O O", "tags": "10001011101011000110110111110011001110110101000100010101111001010000100011221212111121222222212221121212211211221112122212211111111212221122122111111111111111111111", "positions_angstrom": [[9.821, 2.754, 10.419], [0.514, 7.755, 7.834], [7.578, 5.099, 5.872], [5.448, 2.96, 7.226], [10.158, 3.068, 13.054], [6.96, 9.418, 5.655], [7.935, 7.374, 11.195], [9.282, 3.5, 11.764], [2.684, 0.438, 9.394], [1.35, 4.02, 5.288], [10.487, 7.49, 11.826], [0.034, 3.964, 6.272], [1.122, 0.856, 9.968], [1.408, 0.501, 14.82], [3.249, 5.728, 5.518], [6.077, 6.374, 8.126], [7.47, 6.648, 5.298], [9.79, 6.411, 9.479], [9.932, 1.197, 9.946], [3.808, 7.034, 6.282], [5.059, 9.788, 11.162], [3.915, 1.086, 14.278], [5.039, 7.69, 5.454], [0.635, 5.662, 14.96], [2.242, 3.538, 11.098], [8.496, 0.564, 10.511], [6.323, 2.105, 10.045], [6.35, 6.979, 11.209], [6.71, 7.757, 7.559], [0.316, 5.029, 7.464], [7.012, 0.723, 9.618], [10.44, 7.986, 13.373], [4.504, 6.445, 7.656], [2.979, 3.756, 7.359], [4.216, 4.08, 13.64], [3.579, 10.284, 10.62], [9.353, 5.122, 11.633], [4.164, 3.02, 8.183], [9.369, 6.61, 11.014], [6.863, 8.823, 16.233], [4.05, 3.232, 5.035], [1.868, 5.737, 9.322], [5.555, 2.891, 5.62], [5.278, 0.235, 14.013], [9.461, 0.794, 8.466], [3.743, 1.508, 8.592], [9.966, 0.881, 6.937], [5.19, 8.163, 11.538], [0.534, 10.145, 6.624], [2.902, 4.169, 5.768], [2.411, 9.718, 8.364], [6.13, 6.255, 9.74], [6.595, 4.036, 5.108], [6.244, 9.876, 10.123], [0.008, 2.388, 6.66], [6.583, 0.88, 14.78], [6.068, 5.904, 12.37], [5.441, 0.269, 12.389], [1.489, 8.383, 13.913], [0.559, 6.25, 8.475], [9.084, 4.483, 5.707], [1.494, 9.444, 15.199], [1.488, 8.949, 7.278], [4.181, 4.018, 9.474], [8.576, 0.774, 6.127], [6.12, 1.372, 5.445], [6.996, 5.216, 7.408], [7.029, 0.372, 6.381], [2.83, 4.771, 10.239], [2.605, 8.134, 6.392], [6.599, 0.377, 8.006], [6.583, 7.89, 5.935], [3.07, 1.143, 16.148], [2.963, 9.138, 19.972], [6.635, 5.635, 23.69], [1.716, 0.387, 21.884], [4.324, 3.775, 19.566], [2.827, 9.134, 22.166], [0.453, 9.155, 16.43], [9.493, 3.885, 21.686], [3.651, 4.51, 17.739], [2.03, 5.702, 18.052], [8.319, 7.394, 18.069], [9.477, 3.766, 19.563], [4.193, 2.137, 23.654], [1.789, 9.014, 18.184], [0.241, 0.384, 23.271], [4.246, 0.388, 21.69], [9.442, 2.136, 23.645], [2.83, 2.137, 22.175], [8.077, 5.634, 22.162], [9.44, 5.64, 23.641], [6.637, 9.13, 23.69], [3.108, 2.165, 20.086], [1.384, 2.135, 23.698], [5.492, 0.381, 23.275], [4.244, 3.884, 21.691], [10.128, 4.494, 15.539], [1.491, 6.192, 16.21], [6.962, 3.882, 21.883], [4.498, 7.264, 19.576], [5.49, 7.382, 23.268], [0.851, 7.148, 18.838], [5.491, 3.883, 23.276], [8.079, 2.134, 22.168], [8.716, 5.635, 20.009], [3.031, 5.642, 20.004], [1.713, 3.885, 21.885], [8.316, 3.83, 17.979], [5.477, 2.157, 19.194], [9.491, 7.384, 21.679], [6.963, 0.383, 21.881], [0.545, 4.348, 18.332], [3.259, 7.523, 17.929], [4.85, 8.296, 16.199], [0.238, 3.885, 23.274], [6.908, 9.027, 18.322], [2.827, 5.636, 22.168], [1.383, 5.637, 23.692], [9.495, 0.388, 21.683], [6.592, 4.384, 16.163], [4.241, 7.382, 21.684], [6.636, 2.131, 23.694], [4.2, 0.39, 19.46], [8.339, 2.148, 20.113], [0.173, 9.47, 19.297], [9.352, 0.455, 19.506], [5.66, 5.397, 19.549], [5.741, 7.316, 17.9], [10.051, 6.707, 14.32], [5.224, 10.287, 17.66], [0.238, 7.384, 23.266], [8.244, 9.143, 20.033], [1.71, 7.385, 21.874], [4.193, 9.132, 23.641], [8.077, 9.133, 22.16], [10.548, 2.922, 16.813], [10.372, 1.91, 18.565], [6.961, 7.384, 21.873], [1.385, 9.131, 23.69], [9.576, 7.542, 19.58], [9.442, 9.135, 23.636], [4.192, 5.637, 23.646], [2.648, 0.41, 18.056], [8.133, 0.161, 17.897], [9.497, 9.217, 13.651], [1.819, 2.735, 15.982], [7.119, 5.601, 17.954], [4.555, 2.387, 16.472], [8.195, 3.706, 14.518], [4.994, 9.16, 14.367], [5.532, 3.735, 11.535], [8.574, 10.115, 15.446], [2.933, 9.326, 16.032], [4.52, 4.378, 15.735], [1.702, 5.2, 13.837], [3.75, 6.567, 13.231], [8.986, 2.017, 15.866], [4.521, 6.516, 15.41], [7.731, 3.294, 12.276], [6.673, 1.996, 17.234], [2.021, 2.939, 13.299], [3.667, 5.7, 11.215], [5.518, 9.052, 19.831]]}, "notes_on_the_results": {"known_limit": "Where our DFT code holds a lanthanide's 4f shell in the core, it uses pslibrary's PAW files with an added f projector. That projector was set by agreement with VASP, so a repeat in VASP isn't wholly independent. "}, "run_times": ["melt and quench of 2 cells with the learned potential PET-MAD, 64 runs (164 atoms): 2,383 to 6,488 s each on 4 vCPUs (AMD EPYC, Intel Xeon).", "r²SCAN relaxation in our DFT code, 128 runs (164 atoms): 178 to 1,226 s each on 16 vCPUs (AMD EPYC, Intel Xeon).", "HSE06 single point in our DFT code, 4 runs (164 atoms): 500 to 1,017 s each on 16 vCPUs (AMD EPYC, Intel Xeon)."]}